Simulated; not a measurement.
{"formula": "Mg2Zn", "space_group": "P6_222", "property": "orbital make-up of the electronic states", "method": {"name": "r²SCAN, with Löwdin's projections of the states", "program": "our DFT code", "known_error": "In our tests on 61 crystals, our DFT code and VASP agreed within 0.05 eV on a centre and 1 point on a share nine times in ten, but another choice of orbitals often changes a share by 10 to 60% of itself, and typically moves a centre by 0.1 eV, or by 0.3 for an early metal's d and 0.7 for a metal's p."}, "notes": ["Our DFT code projects the states on free atoms' orbitals, made orthogonal by Löwdin's method, and our own script averages over energy, so counts and shares are approximate.", "A shell's centre is the mean energy of the middle 80% of its filled states, over all its element's atoms, and its marks are the means around their 10% and 90% points. Its count includes its share of the bonds, so a formally empty shell has one too.", "In our tests against measurement (in arXiv:1505.05245 and arXiv:2007.11150), r²SCAN put the d states of Zn and Cd 1.6 to 3.2 eV too high.", "Energies are from the Fermi level, and states are counted down to −17 eV. A shell may have gaps between its marks, so its centre is a mean and needn't be a level. Weight in a distant band can pull a mark far out, and the centre too.", "Densities of states are of both spins, and are converged to about 5%, except beside narrow peaks and in dips. Those at the Fermi level are averaged over about 0.1 eV, so beside a steep edge they take in its tail."], "caution": "Some of these results are doubtful; see the notes after them.", "structure": {"cell": {"a": 5.381, "c": 13.979}, "sites": [["Mg", "6f", 0.5, 0, 0.11], ["Mg", "6i", 0.167, 0.334, 0], ["Zn", "3b", 0, 0, 0.5], ["Zn", "3d", 0.5, 0, 0.5]], "relaxed_in": "r²SCAN", "starting_structure": "a calculated one from the Open Quantum Materials Database"}, "values": {"filled_shells": {"Zn 3d": {"electrons_per_atom": 10.0, "centre_eV": -7.75, "lower_mark_eV": -8.0, "upper_mark_eV": -7.5}}, "states_at_the_fermi_level_per_eV_per_atom": 0.38, "mean_states_per_eV_per_atom_in_ranges_from_the_fermi_level": {"−1.5 to 0 eV": 0.33, "−0.3 to 0 eV": 0.35, "0 to 0.3 eV": 0.4, "0 to 1.5 eV": 0.34}, "shares_at_the_fermi_level_percent": {"Zn 3d": 1, "the rest": 99}, "states_at_the_fermi_level_per_eV_per_atom_of_its_element": {"Zn 3d": 0.006}}, "ground_state": {"method": "r²SCAN", "program": "our DFT code", "energy_above_hull_meV_per_atom": 7, "magnetic_order": "none"}, "notes_on_the_results": {"notes": ["Within 1.5 eV of the Fermi level the density of states, per eV and atom and averaged over about 0.1 eV, is highest (0.40) at +0.10 eV. Within 1.5 eV of the Fermi level it is lowest (0.28) at −0.85 eV.", "The rest of the states lies in shells that aren't named, such as most elements' outer s, or in no orbital, as between the atoms. At the Fermi level it is so large that the named shells are a poor description. Most metals' empty p shells aren't projected on, so their neighbours' counts and shares take in part of that weight."]}, "run_times": {"this_property": ["Our DFT code, r²SCAN single point with density of states (18 atoms, 192 k-points, 980-point k-mesh for the density of states): 23 s on 16 vCPUs (AMD EPYC)."]}}